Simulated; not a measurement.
{"formula": "BaInIO6", "space_group": "P312", "property": "Bader charges", "method": {"name": "r²SCAN, with Bader's analysis of the density", "program": "our DFT code", "known_error": "In our tests on over 100 crystals, our DFT code's and VASP's mean charges of an element differed by 0.01 e in the median, and by about 0.3 e at most, in perchlorates, where our DFT code's match a calculation with all the electrons."}, "notes": ["A Bader charge is not an oxidation state: in a salt it's usually smaller, and in an alloy it also counts how the atoms share the space.", "Our own script averages the atoms' charges, and gives any maximum of the density on a bond between two like atoms of a non-metal or metalloid to those atoms.", "The values leave out spin–orbit coupling.", "The remaining notes are on the crystal's structure and ground state.", "The gap in r²SCAN is typically 20 to 30% too narrow, by our tests."], "values": {"mean_charges_e": {"Ba": 1.72, "In": 1.99, "I": 3.61, "O": -1.22}, "mean_basin_volumes_Å3": {"Ba": 26.3, "In": 12.1, "I": 8.5, "O": 16.2}}, "structure": {"cell": {"a": 5.441, "c": 5.679}, "sites": [["Ba", "1a", 0, 0, 0], ["In", "1d", "1/3", "2/3", 0.5], ["I", "1f", "2/3", "1/3", 0.5], ["O", "6l", 0.397, 0.0377, 0.6928]], "relaxed_in": "r²SCAN", "starting_structure": "a calculated one from the Alexandria database"}, "ground_state": {"method": "r²SCAN", "program": "our DFT code", "energy_above_hull_meV_per_atom": 0, "magnetic_order": "none"}, "run_times": {"this_property": ["Our DFT code, r²SCAN single point with Bader charges (9 atoms, 7×7×7 k-mesh): 38 s on 4 vCPUs (Intel Xeon)."]}}